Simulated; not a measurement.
{"formula": "CuZn2InSe4", "space_group": "I-42m", "property": "point defect", "of": {"defect": "Al on Zn's site"}, "method": {"name": "HSE06 supercell at one k-point, with the atoms held where r²SCAN left them after a search in PBEsol, and corrected for its size", "program": "VASP 6.6.1, with our DFT code for the band gap and the permittivities, and pydefect 0.10.1 for the correction", "known_error": "Twenty donors' levels were 0.13 eV from measured ones on average, but the eight deeper than 0.1 eV were 0.3 off and the worst 1.2."}, "notes": ["Charges from +1 to −1 were calculated, in a supercell of 48 atoms whose images lie 10.7 Å apart. There, at one mean-value k-point, away from Γ, VASP relaxed nine defect structures with PBEsol, and then, with r²SCAN, the best at each charge that the defect held. A relaxation stops, often at its first step in the second functional, once it is predicted to gain under 4 meV more in the first or 8 meV in the second, and that gain is counted. One that runs out of steps may have up to 50 meV left. The size correction (after Kumagai and Oba) uses a static permittivity of 11.0 to 11.2 by axis.", "Only the nearest neighbours are listed, so longer bonds may be left out.", "A shallow level's depth isn't the hybrid's own, since the model takes its mass and permittivity from the study in r²SCAN.", "The remaining notes are on the crystal's structure and ground state.", "r²SCAN puts Cu's and Ag's filled d levels too high, so such a compound's gap is typically 0.6 to 1.1 eV too narrow, and can close."], "values": {"host_band_gap_eV": 1.43, "stable_charges": [1, 0], "transition_levels": [{"charges": "+1/0", "above_valence_band_eV": 1.42, "below_conduction_band_eV": 0.01, "kind": "shallow donor"}]}, "structure": {"cell": {"a": 5.735, "c": 11.497}, "sites": [["Cu", "2a", 0, 0, 0], ["Zn", "4d", 0, 0.5, 0.25], ["In", "2b", 0, 0, 0.5], ["Se", "8i", 0.2356, 0.2356, 0.1284]], "relaxed_in": "r²SCAN", "starting_structure": "a calculated one from the Materials Project"}, "ground_state": {"method": "r²SCAN", "program": "our DFT code", "energy_above_hull_meV_per_atom": 5, "magnetic_order": "none"}, "notes_on_the_results": {"notes": ["VASP then ran HSE06 on two of the defect's structures and on the perfect cell, with the atoms held. Those are the states that were stable in r²SCAN or might become so, and the hybrid hasn't tested any other charge. The valence-band top is the perfect cell's highest level, moved by r²SCAN's step from its k-point to the true top, and the gap of 1.4 eV is HSE06's by our DFT code.", "As the Fermi level rises through the gap, the defect's charge goes from +1 to 0. (+1/0) is shallow: no deeper state of its electron was found, and a hydrogen-like model with a calculated band mass of 0.11 free-electron masses binds it by roughly 0.012 eV. No negative state was found to be stable in the gap.", "Counting from the valence-band top, the study from r²SCAN's energies, in the same gap, has (+1/0) shallow, about 0.012 eV from the conduction-band bottom by a hydrogen-like model.", "At a charge of +1, it has 4 Se at 2.42 Å, where Zn had 4 Se at 2.47 Å.", "At a charge of −1 the extra electrons spread widely from each of the search's usual starting structures that settled in PBEsol, whose conduction band lies too low. So four distorted starting structures were relaxed again at a k-point where that band lies 0.23 eV higher. The lowest structure that kept those electrons localised was relaxed in r²SCAN at the usual k-point, and kept them there too."]}, "run_times": {"this_property": ["Our DFT code, r²SCAN single point (8 atoms, 75 k-points): 10 s on 4 vCPUs (AMD EPYC).", "Our DFT code, HSE06 single point (8 atoms, 75 k-points): 33 s on 16 vCPUs (AMD EPYC).", "Our DFT code, r²SCAN single point with band energies (8 atoms, 5×5×5 k-mesh, bands at 4 k-points): 12 s on 4 vCPUs (AMD EPYC).", "Our DFT code, r²SCAN DFPT Γ-point phonons, permittivity and Born charges with their ground state (8 atoms, 200 k-points, further k-points of its own for the field's response): 70 s on 16 vCPUs (AMD EPYC).", "pydefect, finite-size charge corrections, 11 runs: 2 to 3 s each on 4 vCPUs, summing to 25 s.", "Its runs, timed or not, include those on the perfect crystal, and the semilocal search for the defect's structures."]}}